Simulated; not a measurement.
{"formula": "Li5Mg7", "space_group": "C2/m", "property": "orbital make-up of the electronic states", "method": {"name": "r²SCAN, with Löwdin's projections of the states", "program": "our DFT code", "known_error": "In our tests on 61 crystals, our DFT code and VASP agreed within 0.05 eV on a centre and 1 point on a share nine times in ten, but another choice of orbitals often changes a share by 10 to 60% of itself, and typically moves a centre by 0.1 eV, or by 0.3 for an early metal's d and 0.7 for a metal's p."}, "notes": ["Densities of states are of both spins, and are converged to about 5%, except beside narrow peaks and in dips. Those at the Fermi level are averaged over about 0.1 eV, so beside a steep edge they take in its tail."], "values": {"states_at_the_fermi_level_per_eV_per_atom": 0.33, "mean_states_per_eV_per_atom_in_ranges_from_the_fermi_level": {"−1.5 to 0 eV": 0.4, "−0.3 to 0 eV": 0.38, "0 to 0.3 eV": 0.32, "0 to 1.5 eV": 0.28}}, "structure": {"cell": {"a": 10.488, "b": 4.899, "c": 10.38, "beta": 109.96}, "sites": [["Li", "2a", 0, 0, 0], ["Li", "4i", 0.1681, 0, 0.4864], ["Li", "4i", 0.247, 0, 0.2431], ["Mg", "2d", 0, 0.5, 0.5], ["Mg", "4i", 0.0888, 0, 0.7469], ["Mg", "4i", 0.3416, 0, 0.008], ["Mg", "4i", 0.4029, 0, 0.7413]], "relaxed_in": "r²SCAN", "starting_structure": "a calculated one from the Alexandria database"}, "ground_state": {"method": "r²SCAN", "program": "our DFT code", "energy_above_hull_meV_per_atom": 7, "magnetic_order": "none"}, "notes_on_the_results": {"notes": ["This analysis names no shell of its elements.", "Within 1.5 eV of the Fermi level the density of states, per eV and atom and averaged over about 0.1 eV, is highest (0.45) at −0.65 eV. It stays above half of that from −2.83 to +0.83 eV, which reaches beyond those 1.5 eV. Within 1.5 eV of the Fermi level it is lowest (0.22) at +0.90 eV."]}, "run_times": {"this_property": ["Our DFT code, r²SCAN single point with density of states (12 atoms, 8×8×8 k-mesh, 16×16×16 k-mesh for the density of states): 2.2 min on 16 vCPUs (Intel Xeon)."]}}